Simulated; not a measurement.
{"formula": "Sb2Te2Se", "space_group": "R-3m", "property": "point defect", "of": {"defect": "V on Sb's site"}, "method": {"name": "r²SCAN+rVV10 supercell at one k-point, searched from several starting structures in PBEsol, corrected for its size, and set against HSE06's band edges", "program": "VASP 6.6.1, with our DFT code for the band edges and the permittivity, and pydefect 0.10.1 for the correction", "known_error": "Twenty-nine levels of Ti to Cu, nearly all in tetrahedral semiconductors, were 0.2 eV from measured ones on average, but both in gaps of over 3.5 eV were 0.8 too high; formation energies were 0.5 eV off for Schottky and Frenkel pairs, nearly all in halides, and a like calculation of neutral oxygen vacancies was 0.8 eV off."}, "notes": ["Where V has a partly filled d or f shell, its levels are less sure, since r²SCAN misplaces such a shell.", "The remaining notes are on the crystal's structure and ground state.", "The ground state's two gaps alone don't show whether spin–orbit coupling has inverted the bands.", "Without spin–orbit coupling, a narrow gap in r²SCAN+rVV10 of a compound of Sb, Te, Hg or Tl can be too wide as well as too narrow.", "With spin–orbit coupling a gap in r²SCAN+rVV10 is usually too narrow, unless the bands are inverted, so it needn't be nearer the real one than the gap without."], "caution": "Some of these results are doubtful; see the notes after them.", "values": {"host_band_gap_eV": 0.35, "stable_charges": [0, -1], "transition_levels": [{"charges": "0/-1", "above_valence_band_eV": 0.07, "below_conduction_band_eV": 0.28}], "formation_energy_with_fermi_level_at_valence_band_top_eV": {"+2": 1.28, "+1": 0.83, "0": 0.64, "-1": 0.71}, "formation_energy_with_fermi_level_in_mid_gap_eV": 0.53, "growth_for_these_energies": {"favours_the_defect": "most", "chemical_potentials_from_elements_at_0_K_eV": {"V": -1.94, "Sb": -0.25}, "in_equilibrium_with": ["solid Sb₂Te₃ from the Materials Project", "solid V₅Se₈ from the Materials Project", "solid V₃Se₄ from the Materials Project"]}, "unpaired_electrons": {"0": 2, "-1": 3}}, "structure": {"cell": {"a": 4.199, "c": 30.499}, "sites": [["Sb", "6c", 0, 0, 0.3919], ["Te", "6c", 0, 0, 0.218], ["Se", "3a", 0, 0, 0]], "relaxed_in": "r²SCAN+rVV10", "starting_structure": "a measured one from the Crystallography Open Database"}, "ground_state": {"method": "r²SCAN+rVV10", "program": "our DFT code", "energy_above_hull_meV_per_atom": 0, "magnetic_order": "none"}, "notes_on_the_results": {"notes": ["Charges from +2 to −2 were calculated, in a supercell of 50 atoms whose images lie 11.1 Å apart. There, at one mean-value k-point, away from Γ, VASP relaxed 25 defect structures with PBEsol, and then, with r²SCAN+rVV10, the best at each charge that the defect held. A relaxation stops, often at its first step in the second functional, once it is predicted to gain under 4 meV more in the first or 8 meV in the second, and that gain is counted. One that runs out of steps may have up to 50 meV left. The size correction (after Kumagai and Oba) uses a static permittivity of 20 to 151 by axis, from our DFT code's perturbation theory with r²SCAN. That functional gives this crystal a direct gap of only 0.21 eV, so the permittivity is a rough one, from a coarse k-mesh that avoids the points of high symmetry.", "Aligned by the mean electrostatic potential, HSE06's valence-band top lies 0.12 eV below r²SCAN+rVV10's, and its conduction-band bottom 0.06 eV above r²SCAN+rVV10's, whose gap is 0.16 eV with the supercell's settings. These values leave out spin–orbit coupling, which narrows the ground state's gap by 0.11 eV. Unless it is said below, a deep level stays put while those edges move, so its depth changes by that edge's shift.", "No positive state was found to be stable in the gap (though the crossing (+1/0) lies only 0.19 eV inside the valence band).", "At a charge of 0, with two unpaired electrons and 82% of the atoms' spin on one V, it has 3 Se at 2.61 to 2.66 Å and 3 Te at 2.84 to 2.90 Å, where Sb had 3 Te at 2.98 Å and 3 Se at 3.01 Å. At a charge of −1, with three unpaired electrons and 87% of the atoms' spin on one V, it has 3 Se at 2.70 Å and 3 Te at 2.86 to 2.89 Å, where Sb had 3 Te at 2.98 Å and 3 Se at 3.01 Å.", "With the Fermi level at the valence-band top, the formation energy is 3.11 eV at a charge of −2. By these runs that charge is never stable, and in a larger cell the defect may not keep it.", "At a charge of +1, where it isn't stable, the last carriers may be the band's own, which only so small a cell holds near the defect. Only the nearest neighbours are listed, so longer bonds may be left out.", "The remaining notes are on the crystal's structure and ground state.", "Learned potentials relaxed some other structures of this formula and put them higher, and DFT didn't calculate them, so one may still be lower."]}, "run_times": {"this_property": ["Our DFT code, r²SCAN single point, 2 runs (5 atoms): 6 s (100 k-points) and 8 s (338 k-points) on 4 vCPUs (AMD EPYC).", "Our DFT code, r²SCAN single point with band energies, 4 runs (5 atoms): from 3 s (121 k-points, bands at 4 k-points) to 10 s (169 k-points, bands at 88 k-points) on 4 vCPUs (AMD EPYC), summing to 22 s.", "Our DFT code, HSE06 single point with band energies, 4 runs (5 atoms, 100 k-points): from 37 s (bands at 3 k-points) to 56 s (bands at 4 k-points) on 16 vCPUs (AMD EPYC), summing to 3.1 min.", "Our DFT code, r²SCAN DFPT permittivity and Born charges with their ground state (5 atoms, 64 k-points): 3.5 min on 4 vCPUs (AMD EPYC).", "Our DFT code, r²SCAN DFPT Γ-point phonons with their ground state (5 atoms, 64 k-points): 4.2 min on 4 vCPUs (AMD EPYC).", "pydefect, finite-size charge corrections, 22 runs: 2 to 3 s each on 4 vCPUs (AMD EPYC), summing to 52 s.", "Its runs, timed or not, include those on the perfect crystal, and any on an element, but not those behind its hull of competing phases."]}}